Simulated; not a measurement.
{"formula": "NaCuCrCl6", "space_group": "C2", "property": "band gap", "method": {"name": "HSE06, without phonons or spin–orbit coupling", "program": "dft", "known_error": "In our tests on 44 magnetic insulators of 3d metals, HSE06 missed the measured gap, mostly an edge of absorption, by 0.7 eV on average, and was usually too wide."}, "notes": ["Whether the gap is direct is judged in the zone of the magnetic cell, which is twice as large as the crystal's primitive cell and folds its bands.", "Excitations within a partly filled d shell can absorb light far below this gap.", "The remaining notes are on the crystal's structure and ground state.", "r²SCAN binds monovalent Cu in halides too weakly against divalent Cu and the metal, by 0.3 to 0.5 eV for each Cu atom in our tests against measurement. So it makes the real CuCl, CuBr and CuI unstable, and halides with less Cu too stable.", "r²SCAN+U can choose the wrong magnetic order, or give one to a crystal that really has none."], "caution": "The crystal's structure or ground state is in some doubt; see the notes after the results.", "values": {"band_gap_eV": 2.7, "gap_type": "direct", "least_direct_gap_eV": 2.7, "sizes_of_the_largest_moments_within_atomic_spheres_μB": {"Cr": 2.73, "Cu": 0.69}}, "structure": {"cell": {"a": 6.381, "b": 10.404, "c": 6.137, "beta": 93.07}, "sites": [["Na", "2a", 0, 0, 0], ["Cu", "2b", 0, 0.6702, 0.5], ["Cr", "2b", 0, 0.3331, 0.5], ["Cl", "4c", 0.1315, 0.5054, 0.7236], ["Cl", "4c", 0.1622, 0.1869, 0.7373], ["Cl", "4c", 0.1892, 0.8253, 0.7002]], "relaxed_in": "r²SCAN+U (U = 1 eV on Cr)", "starting_structure": "a calculated one from the Alexandria database"}, "ground_state": {"method": "r²SCAN+U", "program": "dft", "energy_above_hull_meV_per_atom": 28, "band_gap_eV": 0.75, "magnetic_order": "antiferromagnetic"}, "notes_on_the_results": {"notes": ["The remaining notes are on the crystal's structure and ground state.", "The crystal's relaxation began in space group P312 with 9 atoms in the primitive cell, and didn't keep that symmetry."]}, "run_times": {"this_property": ["HSE06 single point with band energies (18 atoms, 18 k-points, bands at 6 k-points, spin-polarised): 44 s on 16 vCPUs (Intel Xeon)."]}}